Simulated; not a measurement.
{"formula": "SrLa2Fe2O7", "space_group": "I4/mmm", "property": "Bader charges", "method": {"name": "r²SCAN+U (U = 2.5 eV on Fe), with Bader's analysis of the density", "program": "our DFT code", "known_error": "In our tests on over 100 crystals, our DFT code's and VASP's mean charges of an element differed by 0.01 e in the median, and by about 0.3 e at most, in perchlorates, where our DFT code's match a calculation with all the electrons."}, "notes": ["A Bader charge is not an oxidation state: in a salt it's usually smaller, and in an alloy it also counts how the atoms share the space.", "Our own script averages the atoms' charges, and gives any maximum of the density on a bond between two like atoms of a non-metal or metalloid to those atoms.", "The remaining notes are on the crystal's structure and ground state.", "In our tests on oxides, the gap in r²SCAN with a U missed measured ones by 0.5 eV on average, and was about as often too wide as too narrow.", "r²SCAN+U can choose the wrong magnetic order, or give one to a crystal that really has none."], "values": {"mean_charges_e": {"Sr": 1.64, "La": 2.11, "Fe": 1.87, "O": -1.37}, "mean_basin_volumes_Å3": {"Sr": 16.3, "La": 18.0, "Fe": 7.2, "O": 12.9}}, "structure": {"cell": {"a": 3.899, "c": 20.693}, "sites": [["Sr", "2a", 0, 0, 0], ["La", "4e", 0, 0, 0.1814], ["Fe", "4e", 0, 0, 0.4065], ["O", "2b", 0, 0, 0.5], ["O", "4e", 0, 0, 0.2948], ["O", "8g", 0, 0.5, 0.1029]], "relaxed_in": "r²SCAN+U (U = 2.5 eV on Fe)", "starting_structure": "a guess, made by putting other elements into a known structure and scaling its cell"}, "ground_state": {"method": "r²SCAN+U", "program": "our DFT code", "energy_above_hull_meV_per_atom": 5, "magnetic_order": "antiferromagnetic"}, "run_times": {"this_property": ["Our DFT code, r²SCAN+U single point with Bader charges (24 atoms, 128 k-points, spin-polarised): 47 s on 16 vCPUs (AMD EPYC)."]}}